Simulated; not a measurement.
{"formula": "Hf3Pd4Al", "space_group": "P4/mmm", "property": "relaxed structure and formation energy", "method": {"name": "r²SCAN", "program": "dft", "known_error": "On alloys and other crystals with few anions or none in our tests, it missed measured formation enthalpies by 0.05 eV per atom and volumes by 1.5% on average. Its competing phases and elements may have used any of our builds. Put on one zero, their energies agreed within 0.13 meV per atom in nine of ten, but about one magnetic run in fifty ended in another state."}, "notes": ["A learned potential took the relaxation's first steps, and DFT finished it. No distortion of lower symmetry was looked for, except any that an order of spins or orbitals brings, so the crystal may be unstable against one.", "The values with spin–orbit coupling rest on a further run, with no atom moved and the spins started along c. All the others leave it out.", "The hull is built from a list of measured and predicted phases of these elements, in the same method. Most of those were relaxed by a learned potential and then loosely by DFT, which in a few left the potential's cell as it was.", "In our tests the cohesive energies of 22 transition metals missed by 0.4 eV per atom on average, and a compound carries its elements' errors in proportion.", "The states at the Fermi level are averaged over about 0.1 eV.", "A label such as Hf1 counts that element's sites, in the structure's order.", "The formation energy is relative to hcp Hf, fcc Pd (ferromagnetic in r²SCAN, unlike the real metal; the moments lower that metal by about 10 meV per Pd atom) and fcc Al.", "Our list of phases has no other structure of this formula, so none was compared."], "caution": "Some of these results are doubtful; see the notes after them.", "structure": {"cell": {"a": 4.37, "c": 7.163}, "sites": [["Hf", "1a", 0, 0, 0], ["Hf", "1b", 0, 0, 0.5], ["Hf", "1c", 0.5, 0.5, 0], ["Pd", "4i", 0, 0.5, 0.2718], ["Al", "1d", 0.5, 0.5, 0.5]], "relaxed_in": "r²SCAN", "before_relaxation": {"source": "a calculated one from the Alexandria database", "space_group": "P4/mmm", "cell": {"a": 4.377, "c": 7.244}, "sites": [["Hf", "1a", 0, 0, 0], ["Hf", "1b", 0, 0, 0.5], ["Hf", "1c", 0.5, 0.5, 0], ["Pd", "4i", 0, 0.5, 0.2694], ["Al", "1d", 0.5, 0.5, 0.5]]}}, "values": {"formation_energy_eV_per_atom": -0.687, "energy_above_hull_meV_per_atom": 86, "cohesive_energy_eV_per_atom": 5.57, "band_gap_eV": 0.0, "states_at_fermi_level_per_eV_per_atom": 0.63, "unenhanced_sommerfeld_coefficient_mJ_per_K2_per_mol_of_atoms": 1.48, "density_g_per_cm3": 12.0, "volume_Å3_per_atom": 17.1, "magnetic_order": "antiferromagnetic", "kind_of_order_is_decided_in_this_method": false, "net_moment_μB_per_formula_unit": 0.0, "formation_energy_with_spin_orbit_eV_per_atom": -0.687, "band_gap_with_spin_orbit_eV": 0.0, "states_at_fermi_level_with_spin_orbit_per_eV_per_atom": 0.63, "dimensions_of_bonding": 3, "is_polar": false, "nearest_neighbours_Å": {"Hf–Pd": 2.73, "Pd–Al": 2.73}, "neighbours": {"Hf1": "8 Pd at 2.93 Å and 6 Hf (4 at 3.09 and 2 at 3.58 Å)", "Hf2": "8 Pd at 2.73 Å, 4 Al at 3.09 Å and 2 Hf at 3.58 Å", "Hf3": "8 Pd at 2.93 Å and 4 Hf at 3.09 Å [cuboctahedron]", "Pd": "6 Hf (2 at 2.73 and 4 at 2.93 Å), 2 Al at 2.73 Å and 4 Pd at 3.09 Å", "Al": "8 Pd at 2.73 Å and 4 Hf at 3.09 Å [distorted cuboctahedron]"}, "lowest_mixture_of_other_formulas": [{"formula": "Hf3Pd5", "space_group": "P4/mmm", "share_of_atoms": 0.5, "formation_energy_eV_per_atom": -0.797, "structure_is_by_analogy": true}, {"formula": "HfPdAl", "space_group": "P-62c", "share_of_atoms": 0.375, "formation_energy_eV_per_atom": -0.77, "structure_is_by_analogy": true}, {"formula": "HfPd", "space_group": "Cmcm", "share_of_atoms": 0.125, "formation_energy_eV_per_atom": -0.684, "structure_is_from": "the Materials Project"}], "energy_above_that_mixture_meV_per_atom": 86}, "notes_on_the_results": {"notes": ["The magnetic order is undecided, since the lowest states are too close to rank with confidence. DFT often gives a metal weak moments that the real one lacks, so this one's may not be real."]}, "run_times": {"relaxation_and_ground_state": ["The learned potential PET-MAD, first guess at the structure, which DFT may not use (8 atoms): 14 s on 4 vCPUs (AMD EPYC).", "r²SCAN single point, 8 runs: from 13 s (8 atoms, 64 k-points, spin-polarised) to 53 s (8 atoms, 640 k-points, spin-polarised) on 4 vCPUs (Intel Xeon), summing to 4.3 min.", "r²SCAN single point, 5 runs (16 atoms, spin-polarised): from 12 s to 51 s (both of those: 128 k-points, light settings) on 16 vCPUs, summing to 2.2 min.", "r²SCAN relaxation, 4 runs (spin-polarised): from 17 s (8 atoms, 640 k-points, 4 steps) to 34 s (16 atoms, 324 k-points, 4 steps) on 16 vCPUs (Intel Xeon), summing to 1.7 min.", "r²SCAN single point with band energies (16 atoms, 324 k-points, bands at 102 k-points, spin-polarised): 64 s on 16 vCPUs (Intel Xeon).", "r²SCAN single point with density of states (16 atoms, 98 k-points, 784-point k-mesh for the density of states, spin-polarised): 18 s on 16 vCPUs (AMD EPYC).", "r²SCAN+SOC single point with density of states (16 atoms, 98 k-points, 784-point k-mesh for the density of states): 3.1 min on 16 vCPUs (Intel Xeon).", "Together these used 2.5 vCPU-hours."]}}